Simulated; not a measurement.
{"formula": "FeP", "space_group": "Pnma", "property": "surface energy and work function", "of": {"face": "(0 0 1)", "termination": "P, with Fe at 0.77 Å beneath it as cut"}, "method": {"name": "r²SCAN on a slab", "program": "dft", "known_error": "In our r²SCAN tests on four faces of Fe and Ni, work functions were 0.25 to 1.0 eV too low, and Fe's mean surface energy matched measurement; other magnets' are untested."}, "notes": ["Those differ slightly, which adds to the error of any difference between the runs, and can by itself fail a check.", "The slab was started in the crystal's magnetic order, and no other was tried at the face.", "The surface stress is rough: in our test on one face of a metal, it went from 0.8 to 1.9 N/m with the mesh and the thickness.", "The moments are sizes, for each element's outermost atoms, however deep those lie. Each is within a sphere whose radius is about 0.4 of its atom's shortest bond, so a change in that bond at the face changes the value by that alone.", "The cut breaks 25.3 Fe–P (2.22 to 2.32 Å) and 12.7 Fe–Fe (2.78 Å) bonds per nm², besides 12.7 P–P (2.63 Å) contacts, for the two new faces together.", "The slab is bare and stoichiometric. A learned potential (PET-OMat) chose its cut and starting positions, from which r²SCAN relaxed it. A reconstruction may have been missed, and no other thickness was tried.", "The remaining notes are on the crystal's structure and ground state.", "r²SCAN can give a metal moments that are too large, or that the real one lacks, and can choose the wrong order."], "values": {"surface_energy_J_per_m2": 2.17, "work_function_eV": 5.24, "tensile_surface_stress_averaged_over_directions_N_per_m": -0.3, "outer_atoms_move_out_from_slab_middle_A": {"P": 0.05}, "moment_within_spheres_of_topmost_atoms_μB": {"Fe": 2.17}, "their_moment_within_spheres_in_the_crystal_μB": {"Fe": 1.17}}, "structure": {"cell": {"a": 5.164, "b": 3.058, "c": 5.742}, "sites": [["Fe", "4c", 0.0002, 0.25, 0.2022], ["P", "4c", 0.1924, 0.25, 0.5681]], "relaxed_in": "r²SCAN", "starting_structure": "a calculated one from the Materials Project", "slab": {"atoms": 16, "thickness_A": 11.5, "surface_cell": {"a": 3.06, "b": 5.16, "gamma": 90.0}}}, "ground_state": {"method": "r²SCAN", "program": "dft", "energy_above_hull_meV_per_atom": 0, "magnetic_order": "antiferromagnetic"}, "run_times": {"this_property": ["The learned potential PET-OMat, first guess at the structure, which DFT may not use (8 atoms): 9 s on 4 vCPUs (AMD EPYC).", "The learned potential PET-OMat, screening and relaxations of candidate slabs, 3 runs (at most 96 atoms): from 29 s (1 face) to 3.1 min (13 faces) on 16 vCPUs, summing to 4.1 min.", "r²SCAN relaxation in a fixed cell, 3 runs (spin-polarised, cell with vacuum): from 47 s (16 atoms, 84 k-points, 6 steps) to 2.1 min (32 atoms, 42 k-points, 7 steps) on 16 vCPUs (AMD EPYC), summing to 4.2 min.", "r²SCAN single point, 4 runs (spin-polarised): from 33 s (8 atoms, 2,376 k-points) to 2.9 min (32 atoms, 99 k-points, cell with vacuum) on 16 vCPUs (AMD EPYC), summing to 5.9 min.", "r²SCAN single point (8 atoms, 2,142 k-points, spin-polarised): 1.7 min on 4 vCPUs (AMD EPYC 9R45).", "r²SCAN single point (8 atoms, 2,475 k-points, spin-polarised): 4.6 min on 4 vCPUs (AMD EPYC 9R45).", "Together these used 4.2 vCPU-hours.", "These runs were for 3 cuts of its faces together."]}}